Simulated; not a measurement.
{"material": "SrZr₀.₂₅Ge₀.₇₅O₃/Sr₀.₅Pb₀.₅TiO₃ on SrTiO₃(001)", "family": "junctions of perovskite oxides", "design": {"substrate": "SrTiO3", "face": "001", "first": "SrZr0.25Ge0.75O3", "second": "Sr0.5Pb0.5TiO3"}, "junction": "SrZr₀.₂₅Ge₀.₇₅O₃/Sr₀.₅Pb₀.₅TiO₃ on SrTiO₃(001)", "structure": "perovskite", "substrate": "SrTiO₃", "face": "(001)", "method": {"program": "dft", "version": "0.2.0 for most permittivities and relaxations of superlattices", "settings": "PAW at 520 eV. Each layer is relaxed in r²SCAN as a strained bulk crystal. Its band edges are those of a dielectric-dependent hybrid, which is PBE0 with its share of exact exchange set once to the inverse of the layer's electronic permittivity in r²SCAN. r²SCAN adds the shifts from a finer k-mesh and from spin–orbit coupling. The potentials at the atoms of an r²SCAN superlattice line up the two layers, whose middles are held while the interfaces relax, and the barriers are the mean of its two interfaces'."}, "check_against_measurements": {"summary": "The barrier for holes was compared with five measured junctions (Schafranek et al., 2011; Treske et al., 2015; Baniecki et al., 2017; Kim et al., 2019; Hoffmann et al., 2026), which are too few for a verdict. Two of the five are photoemission values that their authors think 0.3 and 0.4 eV too small, and two more junctions were left out since laboratories disagree. Its mean error was 0.58 eV in a value, more than the measured values' mean size of 0.34 eV, and 0.43 eV in a change between two junctions, which beats predicting no change (0.73 eV) only through one of the five. Two barriers calculated as 1.1 eV were measured as 0.16 and 0.30 eV, and one calculated as −0.54 eV as 0.15 eV. HSE06, which hadn't been chosen beforehand, did better on the same five, with 0.37 eV in a value and 0.16 eV in a change. The barrier for electrons did worse than predicting no change, with a mean error of 1.2 eV on six junctions, whose values were derived from valence offsets and gaps, or from tunnelling fits that their authors call underestimates (Kim et al., 2017 and 2019; Cho et al., 2021). Alloys and the gaps are unchecked.", "properties": {"barrier for holes": {"bar": "missed, with too few cases, an error in a change of 0.43 eV, against a bar of 0.35 and 0.73 for predicting no change, and an error in a value of 0.58 eV, against a bar of 0.17", "least_change_taken_as_resolved": "0.75 eV"}}, "failed": {"barrier for electrons": "an error in a change of 0.83 eV, against a bar of 0.13 and 0.27 for predicting no change"}}, "warnings": "An alloy is one small ordered cell, the interfaces are undoped, and the atoms don't vibrate. Whether a layer could be grown, or would relax its strain, separate or take another structure, is untested. Each bulk layer keeps a centre of inversion, so a ferroelectric is calculated unpolarised. The superlattice's free planes can polarise. In five junctions with a titanate, barring their moves in the plane changed the r²SCAN line-up by up to 0.05 eV. Relaxed in the DFT code's r²SCAN, eleven alloys' lattice constants lay from 0.1% below to 0.8% above the interpolated ones, so an alloy's strains can be out by that much. Two B cations in equal amounts are in rock-salt order, whose gap may be far from a random alloy's. The layers share an AO plane at one interface and a BO₂ plane at the other, and the barriers are the mean of the two. Those planes leave no charge even where the cations' valences differ, so any electron gas is left out.", "definitions": "The barrier for electrons is the second layer's conduction edge less the first's, and that for holes is the first's valence edge less the second's. Of the four methods, the last is the result, and the only one that the check against measurements speaks of. The substrate only sets the lattice in the plane. Strain is positive under tension, against a lattice that in an alloy is interpolated linearly between calculated ones.", "barriers_from_the_first_layer_into_the_second_eV": {"r²SCAN": {"electrons": -0.863, "holes": -0.326}, "HSE06": {"electrons": -0.713, "holes": -0.737}, "dielectric-dependent hybrid": {"electrons": -0.996, "holes": -1.126}, "that hybrid with spin–orbit coupling": {"electrons": -1.023, "holes": -1.13}}, "calculated_alignment": "straddling (type I)", "layers": [{"material": "SrZr₀.₂₅Ge₀.₇₅O₃", "is_an_ordered_model_of_an_alloy": true, "strains_along_the_cell_vectors_in_the_plane_percent": [0.67, 0.67], "principal_strains_in_the_plane_percent": [0.67, 0.67], "strain_along_the_growth_percent": 0.17, "mean_bonds_A": {"Zr–O": 2.06, "Ge–O": 1.917}, "mean_B_O_B_angles_degrees": {"in the plane": 173.6, "across the plane": 180.0}, "electronic_permittivity_r2scan": 4.15, "share_of_exact_exchange": 0.241, "orbitals_of_the_edges_r2scan": {"valence": {"O 2p": 0.999}, "conduction": {"O 2s": 0.186, "O 2p": 0.23, "Zr 5s": 0.033, "Zr 4d": 0.011, "Ge 4s": 0.518, "Sr 5s": 0.015}}, "gap_eV": {"r²SCAN": 2.98, "HSE06": 4.047, "dielectric-dependent hybrid": 4.693, "that hybrid with spin–orbit coupling": 4.688}, "structure_before_relaxing_A": {"symbols": ["O", "O", "O", "O", "O", "O", "O", "O", "O", "O", "O", "O", "Zr", "Ge", "Ge", "Ge", "Sr", "Sr", "Sr", "Sr"], "cell": [[5.524, 0.0, 0.0], [0.0, 5.524, 0.0], [0.0, 0.0, 7.727776]], "positions": [[1.2429, 1.5191, -0.193214], [4.0049, 1.2429, 0.193214], [1.5191, 4.2811, -0.193214], [4.2811, 4.0049, 0.193214], [0.276172, 0.0, 1.931944], [2.485828, 2.762, 1.931944], [1.2429, 1.5191, 4.057102], [4.0049, 1.2429, 3.670674], [1.5191, 4.2811, 4.057102], [4.2811, 4.0049, 3.670674], [-0.276172, 0.0, 5.795832], [3.038172, 2.762, 5.795832], [0.0, 0.0, 0.0], [2.762, 2.762, 0.0], [0.0, 0.0, 3.863888], [2.762, 2.762, 3.863888], [2.762, 0.0, 1.931944], [0.0, 2.762, 1.931944], [2.762, 0.0, 5.795832], [0.0, 2.762, 5.795832]]}, "structure_after_relaxing_A": {"symbols": ["O", "O", "O", "O", "O", "O", "O", "O", "O", "O", "O", "O", "Zr", "Ge", "Ge", "Ge", "Sr", "Sr", "Sr", "Sr"], "cell": [[5.524, 0.0, 0.0], [0.0, 5.524, 0.0], [0.000784, 5.4e-05, 7.771962]], "positions": [[1.324282, 1.579595, 7.772306], [3.944436, 1.323487, -0.000346], [1.580348, 4.200567, 7.772308], [4.200503, 3.944458, -0.000344], [-0.000361, 4.9e-05, 2.05798], [2.763091, 2.762021, 2.000409], [1.409333, 1.354959, 3.885616], [4.169478, 1.408983, 3.886364], [1.355306, 4.115071, 3.885597], [4.115452, 4.169095, 3.886345], [5.525145, 4e-06, 5.713981], [2.761693, 2.762033, 5.771553], [-0.0, 0.0, -0.0], [2.762, 2.762, -0.0], [0.000392, 2.7e-05, 3.885981], [2.762392, 2.762027, 3.885981], [2.76235, 0.000161, 2.036069], [0.000469, 2.762194, 2.035793], [2.762434, -0.000107, 5.735893], [0.000315, 2.761859, 5.736169]]}}, {"material": "Sr₀.₅Pb₀.₅TiO₃", "is_an_ordered_model_of_an_alloy": true, "strains_along_the_cell_vectors_in_the_plane_percent": [-0.36, -0.36], "principal_strains_in_the_plane_percent": [-0.36, -0.36], "strain_along_the_growth_percent": 0.46, "mean_bonds_A": {"Ti–O": 1.961}, "mean_B_O_B_angles_degrees": {"in the plane": 172.2, "across the plane": 179.9}, "electronic_permittivity_r2scan": 6.53, "share_of_exact_exchange": 0.153, "orbitals_of_the_edges_r2scan": {"valence": {"O 2p": 0.734, "Pb 6s": 0.264}, "conduction": {"Ti 3d": 0.994}}, "gap_eV": {"r²SCAN": 1.791, "HSE06": 2.598, "dielectric-dependent hybrid": 2.571, "that hybrid with spin–orbit coupling": 2.535}, "structure_before_relaxing_A": {"symbols": ["O", "O", "O", "O", "O", "O", "O", "O", "O", "O", "O", "O", "Ti", "Ti", "Ti", "Ti", "Sr", "Pb", "Sr", "Pb"], "cell": [[5.524, 0.0, 0.0], [0.0, 5.524, 0.0], [0.0, 0.0, 7.857019]], "positions": [[1.2429, 1.5191, -0.196435], [4.0049, 1.2429, 0.196435], [1.5191, 4.2811, -0.196435], [4.2811, 4.0049, 0.196435], [0.276186, 0.0, 1.964255], [2.485814, 2.762, 1.964255], [1.5191, 1.2429, 4.124945], [4.2811, 1.5191, 3.732074], [1.2429, 4.0049, 4.124945], [4.0049, 4.2811, 3.732074], [-0.276186, 0.0, 5.892764], [3.038186, 2.762, 5.892764], [0.0, 0.0, 0.0], [2.762, 2.762, 0.0], [0.0, 0.0, 3.928509], [2.762, 2.762, 3.928509], [2.762, 0.0, 1.964255], [0.0, 2.762, 1.964255], [2.762, 0.0, 5.892764], [0.0, 2.762, 5.892764]]}, "structure_after_relaxing_A": {"symbols": ["O", "O", "O", "O", "O", "O", "O", "O", "O", "O", "O", "O", "Ti", "Ti", "Ti", "Ti", "Sr", "Pb", "Sr", "Pb"], "cell": [[5.524, 0.0, 0.0], [0.0, 5.524, 0.0], [0.0, -0.000432, 7.875706]], "positions": [[1.302076, 1.459472, 7.873967], [4.034613, 1.272602, 0.001596], [1.489387, 4.250966, 7.87411], [4.221924, 4.064096, 0.00174], [0.002323, -0.000108, 1.968927], [2.759431, 2.761892, 1.968927], [1.489387, 1.272387, 3.93945], [4.221924, 1.459688, 3.936113], [1.302076, 4.06388, 3.939593], [4.034613, 4.251182, 3.936257], [5.521677, -0.000324, 5.90678], [2.764569, 2.761676, 5.90678], [-0.0, 0.0, 0.0], [2.762, 2.762, -0.0], [-0.0, -0.000216, 3.937853], [2.762, 2.761784, 3.937853], [2.762085, -0.000108, 1.968927], [0.00027, 2.761892, 1.968927], [2.761915, -0.000324, 5.90678], [-0.00027, 2.761676, 5.90678]]}}], "superlattice": {"thicknesses_A": {"Sr₀.₅Pb₀.₅TiO₃": 21.7, "SrZr₀.₂₅Ge₀.₇₅O₃": 25.3}, "atoms_held": [1, 3, 6, 8, 11, 14, 17, 20, 23, 26, 29, 31, 34, 36, 39, 42, 45, 48, 51, 53, 56, 59, 63, 66, 70, 73, 76, 79, 82, 85, 89, 92, 95, 98, 102, 105, 108, 111, 115, 118], "structure_before_relaxing_A": {"symbols": ["O", "O", "O", "O", "O", "O", "O", "O", "O", "O", "O", "O", "O", "O", "O", "O", "O", "O", "O", "O", "O", "O", "O", "O", "O", "O", "O", "O", "O", "O", "O", "O", "O", "Ti", "Ti", "Ti", "Ti", "Ti", "Ti", "Ti", "Ti", "Ti", "Ti", "Ti", "Sr", "Sr", "Sr", "Pb", "Pb", "Pb", "Sr", "Sr", "Pb", "Pb", "Pb", "O", "O", "O", "O", "O", "O", "O", "O", "O", "O", "O", "O", "O", "O", "O", "O", "O", "O", "O", "O", "O", "O", "O", "O", "O", "O", "O", "O", "O", "O", "O", "O", "O", "O", "O", "O", "O", "O", "O", "Zr", "Zr", "Zr", "Ge", "Ge", "Ge", "Ge", "Ge", "Ge", "Ge", "Ge", "Ge", "Ge", "Sr", "Sr", "Sr", "Sr", "Sr", "Sr", "Sr", "Sr", "Sr", "Sr", "Sr", "Sr", "Sr"], "cell": [[5.524, 0.0, 0.0], [0.0, 5.524, 0.0], [0.002548, -0.001012, 46.917068]], "positions": [[1.304624, 1.458891, 46.915329], [1.302076, 1.459472, 7.873967], [1.302076, 1.45904, 15.749673], [4.034613, 1.27217, 7.877302], [4.034613, 1.271738, 15.753008], [1.491935, 4.250385, 46.915472], [1.489387, 4.250966, 7.87411], [1.489387, 4.250534, 15.749816], [4.221924, 4.063664, 7.877446], [4.221924, 4.063232, 15.753152], [0.002323, 5.523892, 1.968927], [0.002323, 5.52346, 9.844633], [0.002323, 5.523028, 17.720339], [2.759431, 2.761892, 1.968927], [2.759431, 2.76146, 9.844633], [2.759431, 2.761028, 17.720339], [1.489387, 1.272387, 3.93945], [1.489387, 1.271955, 11.815156], [1.489387, 1.271523, 19.690862], [4.221924, 1.459688, 3.936113], [4.221924, 1.459256, 11.811819], [4.221924, 1.458824, 19.687525], [1.302076, 4.06388, 3.939593], [1.302076, 4.063448, 11.815299], [1.302076, 4.063016, 19.691005], [4.034613, 4.251182, 3.936257], [4.034613, 4.25075, 11.811963], [4.034613, 4.250318, 19.687669], [5.521677, 5.523676, 5.90678], [5.521677, 5.523244, 13.782486], [2.764569, 2.761676, 5.90678], [2.764569, 2.761244, 13.782486], [2.764569, 2.760812, 21.658192], [0.0, -0.0, -0.0], [5.524, 5.523568, 7.875706], [5.524, 5.523136, 15.751412], [2.762, 2.761568, 7.875706], [2.762, 2.761136, 15.751412], [5.524, 5.523784, 3.937853], [5.524, 5.523352, 11.813559], [5.524, 5.52292, 19.689265], [2.762, 2.761784, 3.937853], [2.762, 2.761352, 11.813559], [2.762, 2.76092, 19.689265], [2.762085, 5.523892, 1.968927], [2.762085, 5.52346, 9.844633], [2.762085, 5.523028, 17.720339], [0.00027, 2.761892, 1.968927], [5.52427, 2.76146, 9.844633], [5.52427, 2.761028, 17.720339], [2.761915, 5.523676, 5.90678], [2.761915, 5.523244, 13.782486], [5.52373, 2.761676, 5.90678], [5.52373, 2.761244, 13.782486], [5.52373, 2.760812, 21.658192], [1.323694, 1.578367, 23.601526], [1.324478, 1.578421, 31.373488], [1.325262, 1.578475, 39.14545], [3.944632, 1.322313, 23.600836], [3.945416, 1.322367, 31.372798], [3.9462, 1.322421, 39.14476], [3.946984, 1.322475, 46.916722], [1.57976, 4.199339, 23.601528], [1.580544, 4.199393, 31.37349], [1.581328, 4.199447, 39.145452], [4.200699, 3.943284, 23.600838], [4.201483, 3.943338, 31.3728], [4.202267, 3.943392, 39.144762], [4.203051, 3.943446, 46.916724], [5.523835, 5.522875, 25.659162], [5.524619, 5.522929, 33.431124], [5.525403, 5.522983, 41.203086], [2.763287, 2.760847, 25.601591], [2.764071, 2.760901, 33.373553], [2.764855, 2.760955, 41.145515], [1.409529, 1.353785, 27.486798], [1.410313, 1.353839, 35.25876], [1.411097, 1.353893, 43.030722], [4.169674, 1.407809, 27.487546], [4.170458, 1.407863, 35.259508], [4.171242, 1.407917, 43.03147], [1.355502, 4.113897, 27.486779], [1.356286, 4.113951, 35.258741], [1.35707, 4.114005, 43.030703], [4.115648, 4.167921, 27.487527], [4.116432, 4.167975, 35.259489], [4.117216, 4.168029, 43.031451], [5.524557, 5.522776, 21.543201], [5.525341, 5.52283, 29.315163], [0.002125, 5.522884, 37.087125], [0.002909, 5.522938, 44.859087], [2.761889, 2.760859, 29.372735], [2.762673, 2.760913, 37.144697], [2.763457, 2.760967, 44.916659], [5.524196, 5.522826, 23.601182], [5.52498, 5.52288, 31.373144], [5.525764, 5.522934, 39.145106], [2.762196, 2.760826, 23.601182], [2.76298, 2.76088, 31.373144], [2.763764, 2.760934, 39.145106], [2.762, 2.762, 0.0], [5.524588, 5.522853, 27.487163], [5.525372, 5.522907, 35.259125], [5.526156, 5.522961, 43.031087], [2.762588, 2.760853, 27.487163], [2.763372, 2.760907, 35.259125], [2.764156, 2.760961, 43.031087], [2.762546, 5.522987, 25.637251], [2.76333, 5.523041, 33.409213], [2.764114, 5.523095, 41.181175], [5.524665, 2.76102, 25.636975], [5.525449, 2.761074, 33.408937], [5.526233, 2.761128, 41.180899], [2.761846, 5.522665, 21.565113], [2.76263, 5.522719, 29.337075], [2.763414, 5.522773, 37.109037], [2.764198, 5.522827, 44.880999], [5.524511, 2.760685, 29.337351], [5.525295, 2.760739, 37.109313], [5.526079, 2.760793, 44.881275]]}, "structure_after_relaxing_A": {"symbols": ["O", "O", "O", "O", "O", "O", "O", "O", "O", "O", "O", "O", "O", "O", "O", "O", "O", "O", "O", "O", "O", "O", "O", "O", "O", "O", "O", "O", "O", "O", "O", "O", "O", "Ti", "Ti", "Ti", "Ti", "Ti", "Ti", "Ti", "Ti", "Ti", "Ti", "Ti", "Sr", "Sr", "Sr", "Pb", "Pb", "Pb", "Sr", "Sr", "Pb", "Pb", "Pb", "O", "O", "O", "O", "O", "O", "O", "O", "O", "O", "O", "O", "O", "O", "O", "O", "O", "O", "O", "O", "O", "O", "O", "O", "O", "O", "O", "O", "O", "O", "O", "O", "O", "O", "O", "O", "O", "O", "O", "Zr", "Zr", "Zr", "Ge", "Ge", "Ge", "Ge", "Ge", "Ge", "Ge", "Ge", "Ge", "Ge", "Sr", "Sr", "Sr", "Sr", "Sr", "Sr", "Sr", "Sr", "Sr", "Sr", "Sr", "Sr", "Sr"], "cell": [[5.524, 0.0, 0.0], [0.0, 5.524, 0.0], [0.002548, -0.001012, 46.917068]], "positions": [[1.397884, 1.408101, 46.891044], [1.302076, 1.459472, 7.873967], [1.303726, 1.455756, 15.739909], [4.034613, 1.27217, 7.877302], [4.03771, 1.273063, 15.742898], [1.418155, 4.132917, 46.892921], [1.489387, 4.250966, 7.87411], [1.486405, 4.249305, 15.740045], [4.221924, 4.063664, 7.877446], [4.220406, 4.066666, 15.742715], [0.002173, 5.521965, 1.925156], [0.002323, 5.52346, 9.844633], [0.001959, 5.523056, 17.693746], [2.751549, 2.761002, 1.894082], [2.759431, 2.76146, 9.844633], [2.760463, 2.761342, 17.70679], [1.466754, 1.295064, 3.909254], [1.489387, 1.271955, 11.815156], [1.494647, 1.269656, 19.661233], [4.195806, 1.432207, 3.907311], [4.221924, 1.459256, 11.811819], [4.223836, 1.462908, 19.658897], [1.329359, 4.090517, 3.909934], [1.302076, 4.063448, 11.815299], [1.30114, 4.059133, 19.661203], [4.058984, 4.227838, 3.904468], [4.034613, 4.25075, 11.811963], [4.030374, 4.252306, 19.659864], [5.521774, 5.523497, 5.889577], [5.521677, 5.523244, 13.782486], [2.766614, 2.76225, 5.87965], [2.764569, 2.761244, 13.782486], [2.76401, 2.760646, 21.663512], [0.003727, 0.003813, -0.010576], [5.524, 5.523568, 7.875706], [5.52412, 5.523066, 15.72716], [2.762, 2.761568, 7.875706], [2.762245, 2.761101, 15.757676], [5.524669, 5.526254, 3.919186], [5.524, 5.523352, 11.813559], [5.524407, 5.523015, 19.627029], [2.76441, 2.762702, 3.895328], [2.762, 2.761352, 11.813559], [2.762164, 2.760977, 19.705887], [2.768179, 5.525997, 1.921159], [2.762085, 5.52346, 9.844633], [2.762268, 5.522944, 17.698469], [0.01537, 2.771264, 1.895671], [5.52427, 2.76146, 9.844633], [5.524532, 2.760966, 17.694805], [2.761533, 5.523252, 5.881271], [2.761915, 5.523244, 13.782486], [5.522825, 2.761847, 5.873342], [5.52373, 2.761244, 13.782486], [5.523681, 2.76083, 21.601727], [1.318759, 1.585014, 23.653346], [1.324478, 1.578421, 31.373488], [1.317822, 1.58651, 39.164677], [3.922854, 1.300399, 23.645286], [3.945416, 1.322367, 31.372798], [3.937959, 1.315303, 39.163993], [4.100634, 1.38459, 46.892669], [1.603023, 4.221506, 23.644235], [1.580544, 4.199393, 31.37349], [1.58915, 4.206636, 39.165011], [4.207165, 3.936618, 23.653936], [4.201483, 3.943338, 31.3728], [4.20906, 3.935421, 39.164495], [4.122931, 4.114187, 46.893486], [5.525011, 5.522732, 25.688489], [5.524619, 5.522929, 33.431124], [5.524907, 5.523313, 41.245002], [2.762583, 2.761055, 25.629191], [2.764071, 2.760901, 33.373553], [2.763734, 2.760672, 41.181942], [1.410633, 1.355156, 27.509104], [1.410313, 1.353839, 35.25876], [1.402754, 1.364669, 43.082759], [4.169129, 1.409207, 27.508892], [4.170458, 1.407863, 35.259508], [4.159905, 1.400963, 43.083702], [1.356546, 4.112461, 27.508991], [1.356286, 4.113951, 35.258741], [1.367134, 4.121959, 43.082479], [4.115073, 4.166542, 27.509282], [4.116432, 4.167975, 35.259489], [4.12436, 4.156813, 43.083152], [5.523499, 5.523396, 21.575469], [5.525079, 5.522888, 29.325432], [0.002125, 5.522884, 37.087125], [0.000764, 5.522811, 44.942716], [2.762617, 2.760809, 29.388157], [2.762673, 2.760913, 37.144697], [2.76059, 2.761054, 44.97228], [5.524804, 5.522873, 23.628033], [5.52498, 5.52288, 31.373144], [5.525518, 5.523008, 39.168441], [2.762877, 2.760899, 23.648138], [2.76298, 2.76088, 31.373144], [2.763393, 2.760931, 39.159367], [2.76572, 2.762993, -0.020096], [5.524907, 5.522851, 27.505918], [5.525372, 5.522907, 35.259125], [5.527991, 5.523592, 43.095742], [2.762731, 2.760883, 27.510274], [2.763372, 2.760907, 35.259125], [2.765352, 2.761209, 43.066163], [2.76286, 5.522813, 25.670809], [2.76333, 5.523041, 33.409213], [2.764641, 5.522832, 41.225648], [5.524783, 2.760841, 25.670311], [5.525449, 2.761074, 33.408937], [5.526101, 2.76117, 41.226508], [2.76258, 5.523068, 21.607559], [2.762938, 5.522875, 29.352827], [2.763414, 5.522773, 37.109037], [2.768895, 5.523329, 44.958178], [5.524795, 2.76085, 29.352807], [5.525295, 2.760739, 37.109313], [5.529392, 2.763075, 44.962585]]}}, "run_times": ["r²SCAN relaxation of a strained layer in the DFT code, 4 runs (20 atoms): 47 to 98 s each on 16 vCPUs (AMD EPYC, Intel Xeon).", "r²SCAN bands and permittivity of a strained layer in the DFT code, 2 runs (20 atoms): 72 to 145 s each on 16 vCPUs (AMD EPYC, Intel Xeon).", "r²SCAN, HSE06, dielectric-dependent hybrid and spin–orbit levels of a strained layer in the DFT code, 2 runs (20 atoms): 105 to 272 s each on 16 vCPUs (AMD EPYC, Intel Xeon).", "r²SCAN relaxation of the superlattice (120 atoms): 269 s on 16 vCPUs (Intel Xeon)."]}